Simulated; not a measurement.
{"formula": "LiSeF5", "space_group": "Cc", "property": "point defect", "of": {"defect": "Ca on Li's site"}, "method": {"name": "r²SCAN supercell at one k-point, searched from several starting structures in PBEsol, corrected for its size, and set against HSE06's band edges", "program": "VASP 6.6.1, with our DFT code for the band edges and the permittivity, and pydefect 0.10.1 for the correction"}, "notes": ["Charges from +1 to −1 were calculated, in a supercell of 70 atoms whose images lie 9.8 Å apart. There, at one mean-value k-point, away from Γ, VASP relaxed eleven defect structures with PBEsol, and then, with r²SCAN, the best at each charge that the defect held. A relaxation stops, often at its first step in the second functional, once it is predicted to gain under 4 meV more in the first or 8 meV in the second, and that gain is counted. One that runs out of steps may have up to 50 meV left. The size correction (after Kumagai and Oba) uses a static permittivity of 3.4 to 6.6 by axis.", "Only the nearest neighbours are listed, so longer bonds may be left out.", "The remaining notes are on the crystal's structure and ground state.", "The gap of a halide in r²SCAN is typically 25 to 35% too narrow, by our tests."], "caution": "Some of these results are doubtful; see the notes after them.", "structure": {"cell": {"a": 8.837, "b": 6.774, "c": 7.077, "beta": 112.14}, "sites": [["Li", "4a", 0, 0.156, 0], ["Se", "4a", 0.224, 0.2759, 0.724], ["F", "4a", 0.0928, 0.3332, 0.8723], ["F", "4a", 0.1459, 0.0149, 0.6926], ["F", "4a", 0.3274, 0.4807, 0.3039], ["F", "4a", 0.3883, 0.2027, 0.6329], ["F", "4a", 0.3586, 0.1935, 0.9544]], "relaxed_in": "r²SCAN", "starting_structure": "a calculated one from the Alexandria database"}, "values": {"stable_charges": null, "transition_levels": null, "formation_energy_with_fermi_level_at_valence_band_top_eV": null, "formation_energy_with_fermi_level_in_mid_gap_eV": null}, "ground_state": {"method": "r²SCAN", "program": "our DFT code", "energy_above_hull_meV_per_atom": 14, "magnetic_order": "none"}, "notes_on_the_results": {"notes": ["The band edges are HSE06's, by our DFT code, 7.2 eV apart. Aligned by the mean electrostatic potential, HSE06's valence-band top lies 0.70 eV below r²SCAN's, and its conduction-band bottom 0.48 eV above r²SCAN's, whose gap is 5.97 eV with the supercell's settings. Unless it is said below, a deep level stays put while those edges move, so its depth changes by that edge's shift.", "The defect's levels aren't settled, since at a charge of −1 the whole cell rearranged. Started from the same rearrangement, the perfect supercell gains nothing that matters in PBEsol, so the rearrangement is the defect's own, and reaches too far for this cell.", "The study goes on without counting those runs of the defect, so none of the numbers below is settled. That leaves no calculated state at a charge of −1, though one there may be stable. It may lie far lower, so any formation energy below may be far too high, and any charge beyond those that were calculated is a guess. As the Fermi level rises through the gap, the defect's charge goes from +1 to 0. (+1/0) lies 4.26 eV above the valence-band top and 2.90 eV below the conduction-band bottom. A missing state could only deepen the donor level.", "At a charge of +1, it has 6 F at 2.22 to 2.50 Å, where Li had 4 F at 1.87 Å, and lies 0.7 Å off the site, and one F atom has moved 0.9 Å away from the defect's site. At a charge of 0, with one unpaired electron and 62% of the atoms' spin on one Se, it has 7 F at 2.23 to 2.51 Å, where Li had 4 F at 1.87 Å, and lies 0.9 Å off the site, and 2 F atoms have moved 0.7 to 0.9 Å away from the defect's site.", "Formation energy, not settled: 1.58 eV with the Fermi level in mid-gap (−2.00 eV at the valence-band top and 2.27 eV at the conduction-band bottom), under the conditions of growth that favour the defect most, with chemical potentials, counted from the elements at 0 K, of −8.23 eV for Ca and −4.09 eV for Li, in equilibrium with elemental Se, solid LiF from the Materials Project, solid SeF₄ from the Materials Project and solid CaF₂ from the Materials Project. Where the energy is below zero, the defect would form until it had moved the Fermi level. These energies put the crystal 14 meV per atom above its competing phases of other formulas, which is within the functional's error, so it is taken as level with them, which narrows the chemical potentials' range or fixes them.", "At a charge of 0 the defect can capture a hole from the valence-band top, which frees 4.26 eV. Its luminescence isn't settled, since its levels aren't, so these numbers are only for information. The atoms then move, by 7.4 amu^½ Å in mass-weighted distance, and give 2.83 eV to phonons, so the emission peaks at 1.43 eV. Of that relaxation, 0.39 eV is the correction for the cell's size, mostly for the ions' polarisation beyond it. The motion and its forces are only those within the cell. By the forces that set off that motion, the phonons' mean energy is 34 meV, and so the Huang–Rhys factor is 83. That makes the band 0.73 eV wide at half its height in the cold, and 0.96 eV at 300 K. The two states' parabolas cross 0.18 eV up, which is the classical barrier to capture without light. Any error in HSE06's gap passes into these energies.", "At a charge of −1 at least one starting structure didn't settle, or rearranged the whole cell, and is left out.", "These further numbers aren't settled. A state at a charge of −1 isn't counted, since the whole cell rearranged. If it is counted, then by r²SCAN's own states, at +1, 0 and −1, (+1/−1) lies 3.32 eV below the conduction-band bottom.", "The remaining notes are on the crystal's structure and ground state.", "The crystal's relaxation moved far from the starting structure."], "on_the_method": {"known_error": "Twenty donors' levels were 0.15 eV from measured ones on average, but the seven deeper than 0.1 eV were 0.4 off and the worst 1.4; formation energies were 0.5 eV off for Schottky and Frenkel pairs, nearly all in halides, and a like calculation of neutral oxygen vacancies was 0.8 eV off."}}, "run_times": {"this_property": ["Our DFT code, r²SCAN single point (14 atoms, 48 k-points): 17 s on 4 vCPUs (Intel Xeon).", "Our DFT code, HSE06 single point with band energies (14 atoms, 30 k-points, bands at 4 k-points): 98 s on 16 vCPUs (Intel Xeon).", "Our DFT code, r²SCAN single point with band energies (14 atoms, 128 k-points, bands at 4 k-points): 28 s on 4 vCPUs (Intel Xeon).", "Our DFT code, r²SCAN DFPT Γ-point phonons, permittivity and Born charges with their ground state (14 atoms, 48 k-points, further k-points of its own for the field's response): 36 s on 16 vCPUs (Intel Xeon).", "pydefect, finite-size charge corrections, 14 runs: 2 to 3 s each on 4 vCPUs (AMD EPYC), summing to 34 s.", "Its runs, timed or not, include those on the perfect crystal, and any on an element, but not those behind its hull of competing phases."]}}